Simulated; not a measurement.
{"formula": "Nb2Rh4Zn3", "space_group": "C2/m", "property": "orbital make-up of the electronic states", "method": {"name": "r²SCAN, with Löwdin's projections of the states", "program": "our DFT code", "known_error": "In our tests on 61 crystals, our DFT code and VASP agreed within 0.05 eV on a centre and 1 point on a share nine times in ten, but another choice of orbitals often changes a share by 10 to 60% of itself, and typically moves a centre by 0.1 eV, or by 0.3 for an early metal's d and 0.7 for a metal's p."}, "notes": ["Our DFT code projects the states on free atoms' orbitals, made orthogonal by Löwdin's method, and our own script averages over energy, so counts and shares are approximate.", "A shell's centre is the mean energy of the middle 80% of its filled states, over all its element's atoms, and its marks are the means around their 10% and 90% points. Its count includes its share of the bonds, so a formally empty shell has one too.", "In our tests against measurement (in arXiv:1505.05245 and arXiv:2007.11150), r²SCAN put the d states of Zn and Cd 1.6 to 3.2 eV too high.", "Energies are from the Fermi level, and states are counted down to −12 eV, or −17 for Nb 4d and Zn 3d. A shell may have gaps between its marks, so its centre is a mean and needn't be a level. Weight in a distant band can pull a mark far out, and the centre too.", "Densities of states are of both spins, and are converged to about 5%, except beside narrow peaks and in dips. Those at the Fermi level are averaged over about 0.1 eV, so beside a steep edge they take in its tail.", "The rest of the states lies in shells that aren't named, such as most elements' outer s, or in no orbital, as between the atoms. Most metals' empty p shells aren't projected on, so their neighbours' counts and shares take in part of that weight."], "structure": {"cell": {"a": 8.266, "b": 3.946, "c": 8.19, "beta": 102.52}, "sites": [["Nb", "4i", 0.3277, 0, 0.7803], ["Rh", "4i", 0.0126, 0, 0.332], ["Rh", "4i", 0.3378, 0, 0.1094], ["Zn", "2a", 0, 0, 0], ["Zn", "4i", 0.3433, 0, 0.4435]], "relaxed_in": "r²SCAN", "starting_structure": "a calculated one from the Alexandria database"}, "values": {"filled_shells": {"Nb 4d": {"electrons_per_atom": 4.3, "centre_eV": -3.03, "lower_mark_eV": -5.8, "upper_mark_eV": -0.7}, "Rh 4d": {"electrons_per_atom": 8.4, "centre_eV": -2.9, "lower_mark_eV": -4.9, "upper_mark_eV": -1.1}, "Zn 3d": {"electrons_per_atom": 9.9, "centre_eV": -7.43, "lower_mark_eV": -7.8, "upper_mark_eV": -6.8}}, "states_at_the_fermi_level_per_eV_per_atom": 0.38, "mean_states_per_eV_per_atom_in_ranges_from_the_fermi_level": {"−1.5 to 0 eV": 0.66, "−0.3 to 0 eV": 0.39, "0 to 0.3 eV": 0.36, "0 to 1.5 eV": 0.64}, "shares_at_the_fermi_level_percent": {"Rh 4d": 44, "Nb 4d": 34, "Zn 3d": 1, "the rest": 21}, "states_at_the_fermi_level_per_eV_per_atom_of_its_element": {"Nb 4d": 0.59, "Rh 4d": 0.38, "Zn 3d": 0.01}}, "ground_state": {"method": "r²SCAN", "program": "our DFT code", "energy_above_hull_meV_per_atom": 55, "magnetic_order": "none"}, "notes_on_the_results": {"notes": ["Within 1.5 eV of the Fermi level the density of states, per eV and atom and averaged over about 0.1 eV, is highest (1.15) at the lower end of that range. Within 1.5 eV of the Fermi level it is lowest (0.25) at +0.45 eV."]}, "run_times": {"this_property": ["Our DFT code, r²SCAN single point with density of states (9 atoms, 500 k-points, 3,249-point k-mesh for the density of states): 67 s on 16 vCPUs (AMD EPYC)."]}}